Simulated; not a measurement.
{"formula": "CsGaBr4", "space_group": "Pnma", "property": "electric field gradients and quadrupole couplings", "method": {"name": "r²SCAN+rVV10", "program": "dft", "known_error": "In our tests on 74 crystals, 83 quadrupole couplings of various elements lay typically 10% from the measured ones, and within 25% four times in five, though small ones can be far off."}, "notes": ["The gradients are for atoms at rest. Vzz is the tensor's principal value of largest size. A coupling is the size of eQVzz/h, for the isotope's tabulated quadrupole moment Q (Stone, IAEA, INDC(NDS)-0833, 2021). A site's number counts its element's sites in the structure's order.", "The remaining notes are on the crystal's structure and ground state.", "The gap of a halide in r²SCAN+rVV10 is typically 25 to 35% too narrow, by our tests."], "structure": {"cell": {"a": 12.1, "b": 7.414, "c": 9.825}, "sites": [["Cs", "4c", 0.1807, 0.25, 0.1742], ["Ga", "4c", 0.0731, 0.25, 0.6922], ["Br", "4c", 0.2302, 0.25, 0.5551], ["Br", "4c", 0.4088, 0.25, 0.9302], ["Br", "8d", 0.0824, -0.0018, 0.8352]], "relaxed_in": "r²SCAN+rVV10", "starting_structure": "a calculated one from the Materials Project"}, "values": {"sites": {"Cs": {"Vzz_1e21_V_per_m2": -3.24, "asymmetry": 0.32, "isotope": "133Cs", "quadrupole_coupling_size_MHz": 0.269, "highest_NQR_line_MHz": 0.057}, "Ga": {"Vzz_1e21_V_per_m2": -0.95, "asymmetry": 0.72, "isotope": "69Ga", "quadrupole_coupling_size_MHz": 3.95, "highest_NQR_line_MHz": 2.14}, "Br1": {"Vzz_1e21_V_per_m2": 37.2, "asymmetry": 0.0, "Vzz_axis": "towards a neighbouring Ga", "isotope": "79Br", "quadrupole_coupling_size_MHz": 277, "highest_NQR_line_MHz": 139}, "Br2": {"Vzz_1e21_V_per_m2": 39.6, "asymmetry": 0.0, "Vzz_axis": "towards a neighbouring Ga", "isotope": "79Br", "quadrupole_coupling_size_MHz": 295, "highest_NQR_line_MHz": 148}, "Br3": {"Vzz_1e21_V_per_m2": 35.5, "asymmetry": 0.04, "Vzz_axis": "towards a neighbouring Ga", "isotope": "79Br", "quadrupole_coupling_size_MHz": 265, "highest_NQR_line_MHz": 132}}}, "ground_state": {"method": "r²SCAN+rVV10", "program": "dft", "energy_above_hull_meV_per_atom": 10, "magnetic_order": "none"}, "notes_on_the_results": {"notes": ["By Löwdin's projections, Br1's p orbital along the axis of Vzz holds 1.55 electrons, and the two across it 1.88 each on average; Br2's p orbital along the axis of Vzz holds 1.54 electrons, and the two across it 1.90 each on average; Br3's p orbital along the axis of Vzz holds 1.56 electrons, and the two across it 1.87 each on average. These counts move charge from anions to cations, so they compare only between sites with like neighbours, and to about 0.03 electron. In our tests such counts followed large changes of a gradient, but not always those of about 10%.", "The remaining notes are on the crystal's structure and ground state.", "The crystal lies 10 meV per atom above another structure of this formula, one built by analogy with a form of CsFeI₄, in space group P2_1/c."]}, "run_times": {"this_property": ["r²SCAN+rVV10 single point with electric field gradients (24 atoms, 54 k-points): 10 s on 16 vCPUs (AMD EPYC).", "r²SCAN+rVV10 single point (24 atoms, 54 k-points): 24 s on 16 vCPUs (AMD EPYC).", "Together these used 9.1 vCPU-minutes."]}}